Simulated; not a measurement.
{"formula": "FeCo", "space_group": "P2_1/m", "property": "magnetic ground state among collinear orders", "method": {"name": "r²SCAN", "program": "dft", "known_error": "On metals of V to Ni other than oxides and halides in our tests, it told rightly whether a magnet has a net moment or is an antiferromagnet in 82 of 96, made strong magnets' net moments 14% too large on average, and gave moments to 13 of 22 that have no magnetic order. Its competing phases and elements may have used any of our builds. Put on one zero, their energies agreed within 0.13 meV per atom in nine of ten, but about one magnetic run in fifty ended in another state."}, "notes": ["The moments are spins alone, and a site's is that within a sphere whose radius is about 0.4 of its atom's shortest bond.", "A label such as Fe1 counts that element's sites, in the structure's order.", "Moments that are too large can reverse the polarisation's sign, as they do in iron.", "r²SCAN puts the magnetic metals Cr, Fe and Co too low in energy beside many of their compounds, so one that has been made can seem unstable, most of all where that element is among its competing phases.", "In our tests r²SCAN made most magnetic metals' net moments too large, a few by over half. A weak moment can be several times too large, and even a large one may not be real."], "caution": "Some of these results are doubtful; see the notes after them.", "structure": {"cell": {"a": 4.708, "b": 4.004, "c": 4.905, "beta": 100.05}, "sites": [["Fe", "2e", 0.125, 0.25, 0.1851], ["Fe", "2e", 0.6327, 0.25, 0.4377], ["Co", "2e", 0.1268, 0.25, 0.6869], ["Co", "2e", 0.6278, 0.25, 0.9374]], "relaxed_in": "r²SCAN", "starting_structure": "a calculated one from the Alexandria database"}, "values": {"magnetic_order": "ferromagnetic", "kind_of_order_is_decided_in_this_method": true, "net_moment_μB_per_formula_unit": 4.69, "magnetisation_T": 2.4, "site_moments_μB": {"Fe1": 3.0, "Fe2": 2.93, "Co1": 1.96, "Co2": 2.0}, "spin_polarisation_at_fermi_level_percent": -40, "list_of_orders": [{"order": "parallel spins", "energy_meV_per_magnetic_atom": 0}, {"order": "spins opposed in none of the Co1–Fe2 pairs at 2.43 Å, none of the Co2–Fe1 pairs at 2.44 Å, none of the Co1–Fe1 pairs at 2.46 Å and all of the Co1–Co2 pairs at 2.46 Å", "energy_meV_per_magnetic_atom": 188}, {"order": "spins opposed in none of the Co1–Fe2 pairs at 2.43 Å, 1/3 of the Co2–Fe1 pairs at 2.44 Å, 1/4 of the Co1–Fe1 pairs at 2.46 Å and none of the Co1–Co2 pairs at 2.46 Å", "energy_meV_per_magnetic_atom": 226}, {"order": "spins opposed in all of the Co1–Fe2 pairs at 2.43 Å, none of the Co2–Fe1 pairs at 2.44 Å, none of the Co1–Fe1 pairs at 2.46 Å and none of the Co1–Co2 pairs at 2.46 Å", "energy_meV_per_magnetic_atom": 356}]}, "measured": ["Measured on FeCo (phase not stated): saturation magnetisation 2.4 T (298 K).", "Measured on FeCo (bcc, Im-3m): saturation magnetisation 2.45 T (300 K).", "Measured on Fe50Co50 (phase not stated): saturation magnetisation 2.46 T.", "Measured on FeCo (ordered CsCl type, Pm-3m): saturation moment per atom 2.5 μB (298 K, atomically ordered, approximate value).", "Measured on FeCo (Pm-3m): saturation moment per atom 2.42 μB (ordered alloy)."], "ground_state": {"method": "r²SCAN", "program": "dft", "energy_above_hull_meV_per_atom": 55}, "notes_on_the_results": {"notes": ["By their coarse meshes of k-points, the list's energies can be several meV off.", "The polarisation is averaged over about 0.1 eV, and is negative since it favours the minority spin.", "The crystal lies 55 meV per atom above another structure of this formula, a measured one (COD 9004229) in space group Pm-3m.", "This is the lowest state found from 40 collinear starts. The list's distances and energies, per Fe or Co atom, are from rougher runs with fewer k-points, on the structure relaxed from parallel spins. With the two compared states relaxed and with the full k-points, the best other state lies 179 meV per Fe or Co atom higher. The list leaves out further states, from +243 up."]}}